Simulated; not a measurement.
{"material": "amorphous SiO₂/largely crystalline HfO₂ with an oxide layer of 75% Sm and 25% P", "family": "dipole layers between amorphous silica and largely crystalline hafnia", "design": {"dopant": "Sm", "codopant": "P", "share": 25}, "added_cations_1e14_per_cm2": {"P": 1.81, "Sm": 5.44}, "method": "Learned potentials made this structure. NEP89 quenched the two films, and PET-MAD relaxed them, and then, with every mass set to 25 u, melted the middle of the stack at 5000 K, held it at 3200 K for 4.5 ps, cooled it to 1400 K in 9 ps and then to 100 K, and relaxed it. r²SCAN in our DFT code at 500 eV (PAW, Γ point, dipole correction) then relaxed it for up to 12 steps, towards 0.12 eV/Å. Atoms tagged 0 stayed where the potentials put them, and those tagged 2 moved as one body. The undoped stacks' and crystalline oxides' values were calculated beforehand in our DFT code, with the same PAW files. A threshold shift is the vacuum step of a blank, which is the same stack with a layer of HfO₂, less this stack's. The learned potential is poor for open 4f shells, so it melted Y in place of Sm, and only the DFT relaxation tells the two apart. There Sm is trivalent, with its 4f electrons held in the core, so their levels are left out of the gap. In trials with P alone, no chain of bonds joined the silica to the hafnia in 3 of 16 cells. The shift of such a cell is that of two separate faces with the oxide between them, and not of a bonded gate stack.", "check_against_measurements": "This method missed its check: for six elements, differences between mean shifts were 0.32 V off, where 0.25 was allowed and predicting no change gives 0.44. That supports a large change's direction, and not its size. The other quantities are unchecked. No measured shift was compared for P. No measured shift was compared for Sm.", "limits": "There is no silicon channel, gate metal or fixed charge, and the layer was put at the interface by hand. The potentials have no explicit long-range electrostatics. PET-MAD's energies favour large dipoles more than r²SCAN's do, so it probably exaggerates differences between layers. The slab's free faces can set its gap. The melt's height is fixed by an assumed volume for each oxide, which the added thickness mostly repeats.", "note": "This is one small glass. Its step scatters from glass to glass by 0.6 to 1.2 V, depending on the layer, so only the mean of many is a prediction. A state's shares are as our DFT code divides it among the atoms, and another division would give other shares.", "caution": "Some of these results are doubtful; see the notes after them.", "zero_of_the_shifts": "The blank only adds HfO₂ to HfO₂, which should shift nothing, yet its vacuum step lies 0.26 ± 0.05 V from that of the stack with no layer, for an unknown cause. So the zero of these shifts is unsure by about that much, and those from the blank were mostly more negative than the measured ones.", "threshold_shift_of_all_cells_V": {"mean": -0.531, "standard_error": 0.08, "cells": 126, "mean_from_the_stack_with_no_layer": -0.278}, "r2SCAN": {"vacuum_step_hafnia_less_silica_eV": -1.187, "slab_gap_eV": 3.632, "highest_filled_state_shares": {"Si": 0.0, "O": 0.94, "Hf": 0.06, "Sm": 0.0, "P": 0.0}, "lowest_empty_state_shares": {"Si": 0.0, "O": 0.44, "Hf": 0.56, "Sm": 0.0, "P": 0.0}, "threshold_shift_V": 0.026, "largest_force_left_eV_per_angstrom": 0.102, "dopants": {"P": {"effective_coordination_number": 3.98, "oxygen_bond_angstrom": 1.528, "share_of_its_oxygens_on_Si": 0.12, "share_of_its_oxygens_on_Hf": 0.5}, "Sm": {"effective_coordination_number": 6.1, "oxygen_bond_angstrom": 2.361, "share_of_its_oxygens_on_Si": 0.13, "share_of_its_oxygens_on_Hf": 0.8}}, "Si_O_Si_bridges": 44, "oxygens_on_one_Si": 8, "O_O_bonds": 0}, "structure_from_the_learned_potentials": {"cell_angstrom": [10.5, 10.5, 30.0], "elements": "Si Si O O Si O Si O Si Si O O O O O O Si O O Si O O Si O O O O O Si O O O O Si O O Si Si O O Si O Si Si O O Si Si O O O O O O Si O O O O O O O Si O O Si O Si Si O O Si O O O O O O Hf O Hf O O O Hf O O O O O O O Hf O O Hf O O O Hf O Hf Hf Hf Hf O Hf O Hf Hf O Hf O O O O O Hf O O Hf Hf O O Hf Hf O O O O O O O O O Hf Hf O O O Hf O Hf Hf O O O O Sm O O O O O O Sm P O O O P Sm O Sm Sm Sm", "tags": "0101000011100001110111100100111111100110000111000101011000111001111011102221111221112111112212221111212212212112212121122121211112111222112111121111111111111111111111", "positions_angstrom": [[4.026, 0.804, 6.187], [8.734, 4.822, 10.442], [7.85, 9.579, 5.341], [8.053, 6.216, 9.901], [6.425, 9.243, 6.099], [7.815, 1.216, 8.555], [9.622, 6.257, 6.016], [5.628, 2.714, 8.834], [4.742, 8.14, 10.849], [2.858, 2.562, 10.733], [2.078, 6.021, 11.648], [0.784, 2.546, 5.496], [5.471, 4.987, 5.548], [0.204, 5.222, 5.316], [9.85, 6.064, 7.635], [5.853, 7.708, 9.721], [7.082, 2.33, 9.494], [1.304, 10.114, 9.557], [6.724, 6.075, 7.608], [6.605, 6.367, 9.21], [10.269, 4.726, 9.874], [3.69, 3.847, 10.259], [2.216, 4.634, 12.441], [9.876, 7.841, 5.669], [8.093, 5.905, 5.507], [4.9, 9.775, 10.946], [2.8, 4.302, 5.436], [1.184, 4.244, 7.509], [5.02, 4.062, 13.986], [6.816, 1.826, 11.011], [1.612, 6.3, 9.044], [2.296, 1.933, 9.383], [6.344, 0.552, 17.884], [4.772, 4.06, 9.098], [5.667, 5.187, 9.778], [3.598, 0.368, 7.721], [8.024, 10.09, 8.465], [1.841, 7.1, 10.43], [4.898, 7.511, 12.311], [4.524, 2.376, 6.031], [1.084, 0.961, 5.8], [5.212, 10.276, 5.715], [9.383, 9.387, 5.911], [9.498, 0.195, 13.188], [8.613, 4.742, 12.028], [10.276, 10.422, 11.76], [1.238, 4.073, 5.897], [2.177, 0.593, 8.509], [4.113, 4.438, 7.688], [5.793, 0.682, 13.048], [6.049, 7.687, 5.7], [3.229, 7.903, 10.27], [2.629, 0.649, 5.319], [8.434, 1.506, 13.07], [6.9, 1.797, 12.622], [6.734, 9.429, 7.701], [9.28, 9.691, 7.516], [1.032, 0.646, 7.387], [8.027, 3.612, 9.596], [3.755, 1.55, 11.595], [0.524, 8.039, 10.735], [10.432, 10.447, 5.218], [4.257, 4.004, 6.131], [6.303, 3.228, 13.296], [1.466, 1.476, 18.292], [10.466, 9.557, 10.387], [8.871, 9.602, 9.831], [0.467, 5.274, 8.529], [4.49, 0.228, 12.171], [8.578, 9.482, 13.681], [1.285, 5.874, 15.871], [6.55, 6.152, 6.014], [5.486, 9.794, 23.97], [7.951, 8.374, 22.628], [2.936, 9.917, 24.083], [0.26, 0.403, 14.218], [1.333, 2.738, 20.486], [0.108, 1.082, 22.064], [2.7, 1.199, 19.908], [10.459, 9.945, 24.126], [9.787, 1.371, 23.773], [6.523, 3.014, 19.744], [0.266, 8.233, 22.077], [5.67, 8.878, 15.398], [9.554, 4.708, 23.64], [0.544, 7.526, 17.843], [9.299, 5.432, 18.695], [9.478, 9.13, 19.731], [6.201, 5.233, 18.611], [0.232, 4.726, 21.969], [3.047, 6.575, 24.011], [7.975, 4.522, 22.456], [5.617, 1.224, 19.818], [0.551, 3.034, 23.92], [8.42, 6.4, 24.101], [6.707, 9.979, 22.4], [3.097, 1.034, 15.922], [1.614, 3.354, 15.586], [5.392, 5.005, 21.921], [4.874, 4.483, 19.959], [5.515, 1.318, 22.164], [4.325, 8.21, 20.053], [4.19, 8.257, 23.522], [1.88, 3.03, 22.394], [5.451, 5.034, 16.653], [2.703, 8.284, 22.107], [1.592, 9.98, 22.477], [9.315, 3.062, 19.568], [4.242, 1.071, 23.774], [2.707, 2.666, 17.2], [1.188, 6.422, 20.284], [9.612, 8.05, 23.678], [0.36, 6.46, 23.982], [5.344, 8.299, 21.862], [2.781, 4.822, 22.167], [1.4, 10.15, 20.395], [5.768, 1.761, 24.782], [7.844, 4.034, 18.443], [8.095, 8.194, 17.284], [8.638, 2.98, 24.482], [6.916, 6.349, 22.584], [0.284, 4.482, 19.782], [8.026, 0.89, 23.052], [4.029, 1.282, 18.324], [4.31, 4.958, 23.676], [7.602, 8.473, 19.287], [2.776, 8.845, 15.559], [3.896, 6.251, 19.781], [4.027, 2.691, 20.43], [3.466, 3.035, 23.845], [4.162, 10.299, 20.377], [7.268, 7.014, 20.553], [2.793, 8.512, 18.736], [5.539, 6.787, 23.958], [2.72, 1.166, 22.253], [1.674, 6.484, 22.413], [7.65, 8.836, 15.334], [6.989, 10.237, 20.39], [5.998, 4.313, 24.462], [9.846, 4.492, 15.306], [2.157, 10.444, 14.637], [5.589, 8.558, 18.622], [0.763, 8.282, 19.614], [6.828, 2.828, 23.542], [4.644, 3.503, 15.457], [1.766, 3.258, 11.711], [8.839, 0.581, 18.057], [7.748, 0.356, 15.833], [10.083, 1.026, 19.737], [7.507, 5.005, 16.51], [3.43, 10.01, 13.174], [4.249, 6.566, 16.447], [7.636, 2.533, 17.072], [1.123, 4.814, 13.633], [1.502, 4.305, 18.236], [8.014, 5.068, 14.063], [0.861, 4.599, 15.145], [4.038, 4.1, 17.92], [3.708, 4.402, 13.089], [5.74, 5.493, 14.388], [7.67, 1.007, 17.198], [9.474, 6.463, 16.744], [8.415, 7.034, 14.837], [4.31, 7.58, 14.371], [2.503, 6.308, 17.816], [4.305, 9.759, 17.096]]}, "structure_after_r2SCAN": {"cell_angstrom": [10.5, 10.5, 30.0], "elements": "Si Si O O Si O Si O Si Si O O O O O O Si O O Si O O Si O O O O O Si O O O O Si O O Si Si O O Si O Si Si O O Si Si O O O O O O Si O O O O O O O Si O O Si O Si Si O O Si O O O O O O Hf O Hf O O O Hf O O O O O O O Hf O O Hf O O O Hf O Hf Hf Hf Hf O Hf O Hf Hf O Hf O O O O O Hf O O Hf Hf O O Hf Hf O O O O O O O O O Hf Hf O O O Hf O Hf Hf O O O O Sm O O O O O O Sm P O O O P Sm O Sm Sm Sm", "tags": "0101000011100001110111100100111111100110000111000101011000111001111011102221111221112111112212221111212212212112212121122121211112111222112111121111111111111111111111", "positions_angstrom": [[4.026, 0.804, 6.187], [8.726, 4.789, 10.367], [7.85, 9.579, 5.341], [8.057, 6.211, 9.892], [6.425, 9.243, 6.099], [7.815, 1.216, 8.555], [9.622, 6.257, 6.016], [5.628, 2.714, 8.834], [4.755, 8.156, 10.762], [2.848, 2.566, 10.713], [2.084, 6.056, 11.638], [0.784, 2.546, 5.496], [5.471, 4.987, 5.548], [0.204, 5.222, 5.316], [9.85, 6.064, 7.635], [5.866, 7.738, 9.64], [7.084, 2.338, 9.465], [1.306, 10.126, 9.56], [6.724, 6.075, 7.608], [6.61, 6.373, 9.198], [10.279, 4.705, 9.86], [3.706, 3.841, 10.266], [2.15, 4.639, 12.388], [9.876, 7.841, 5.669], [8.093, 5.905, 5.507], [4.853, 9.795, 10.87], [2.8, 4.302, 5.436], [1.184, 4.244, 7.509], [4.931, 3.998, 13.964], [6.82, 1.846, 10.979], [1.604, 6.309, 9.033], [2.308, 1.944, 9.356], [6.33, 0.536, 17.823], [4.78, 4.064, 9.096], [5.66, 5.206, 9.775], [3.598, 0.368, 7.721], [8.024, 10.09, 8.465], [1.843, 7.123, 10.405], [4.963, 7.494, 12.193], [4.524, 2.376, 6.031], [1.084, 0.961, 5.8], [5.212, 10.276, 5.715], [9.383, 9.387, 5.911], [9.448, 0.205, 13.148], [8.595, 4.603, 11.932], [10.268, 10.456, 11.738], [1.238, 4.073, 5.897], [2.177, 0.593, 8.509], [4.113, 4.438, 7.688], [5.763, 0.623, 12.984], [6.049, 7.687, 5.7], [3.234, 7.904, 10.213], [2.629, 0.649, 5.319], [8.385, 1.51, 13.055], [6.851, 1.764, 12.584], [6.734, 9.429, 7.701], [9.28, 9.691, 7.516], [1.032, 0.646, 7.387], [8.023, 3.626, 9.468], [3.704, 1.552, 11.617], [0.537, 8.059, 10.739], [10.432, 10.447, 5.218], [4.257, 4.004, 6.131], [6.194, 3.166, 13.251], [1.477, 1.448, 18.202], [10.462, 9.572, 10.38], [8.868, 9.596, 9.826], [0.467, 5.274, 8.529], [4.439, 0.199, 12.129], [8.532, 9.469, 13.576], [1.32, 5.857, 15.743], [6.55, 6.152, 6.014], [5.544, 9.774, 23.894], [8.009, 8.355, 22.551], [2.994, 9.898, 24.007], [0.18, 0.417, 14.204], [1.359, 2.742, 20.407], [0.19, 1.079, 22.009], [2.714, 1.207, 19.813], [10.517, 9.925, 24.05], [9.845, 1.351, 23.697], [6.537, 3.014, 19.693], [0.32, 8.198, 21.996], [5.609, 8.829, 15.261], [9.612, 4.688, 23.564], [0.56, 7.586, 17.777], [9.285, 5.434, 18.657], [9.498, 9.099, 19.649], [6.191, 5.218, 18.554], [0.286, 4.724, 21.896], [3.105, 6.555, 23.935], [8.034, 4.503, 22.38], [5.647, 1.221, 19.752], [0.609, 3.014, 23.844], [8.478, 6.381, 24.025], [6.765, 9.959, 22.324], [3.03, 1.017, 15.814], [1.644, 3.341, 15.451], [5.456, 4.977, 21.851], [4.883, 4.463, 19.908], [5.573, 1.299, 22.088], [4.347, 8.205, 20.011], [4.248, 8.237, 23.445], [1.938, 3.01, 22.318], [5.44, 5.016, 16.606], [2.761, 8.264, 22.031], [1.65, 9.961, 22.401], [9.291, 3.07, 19.526], [4.3, 1.051, 23.698], [2.705, 2.666, 17.106], [1.229, 6.39, 20.176], [9.671, 8.03, 23.602], [0.418, 6.441, 23.906], [5.394, 8.31, 21.791], [2.839, 4.802, 22.09], [1.45, 10.126, 20.329], [5.826, 1.741, 24.706], [7.842, 4.03, 18.378], [8.052, 8.227, 17.168], [8.696, 2.961, 24.406], [6.974, 6.329, 22.507], [0.272, 4.463, 19.715], [8.084, 0.871, 22.976], [4.029, 1.359, 18.235], [4.368, 4.938, 23.599], [7.615, 8.46, 19.197], [2.637, 8.816, 15.489], [3.939, 6.252, 19.788], [4.052, 2.672, 20.39], [3.525, 3.015, 23.768], [4.199, 10.313, 20.259], [7.319, 7.011, 20.483], [2.815, 8.512, 18.702], [5.597, 6.767, 23.881], [2.778, 1.146, 22.176], [1.732, 6.465, 22.336], [7.578, 8.818, 15.217], [7.048, 10.241, 20.31], [6.057, 4.294, 24.386], [9.854, 4.437, 15.294], [2.079, 10.419, 14.564], [5.613, 8.525, 18.591], [0.792, 8.268, 19.563], [6.886, 2.808, 23.466], [4.575, 3.444, 15.441], [1.723, 3.271, 11.641], [8.824, 0.523, 17.884], [7.626, 0.352, 15.71], [10.063, 0.985, 19.645], [7.49, 4.981, 16.463], [3.384, 9.947, 13.114], [4.309, 6.588, 16.422], [7.606, 2.515, 17.004], [1.01, 4.808, 13.534], [1.431, 4.24, 18.129], [7.979, 4.973, 13.989], [0.854, 4.574, 15.06], [3.996, 4.141, 17.874], [3.613, 4.403, 13.097], [5.66, 5.418, 14.357], [7.63, 0.985, 17.086], [9.483, 6.48, 16.648], [8.341, 7.022, 14.711], [4.172, 7.509, 14.242], [2.516, 6.282, 17.783], [4.264, 9.728, 17.021]]}, "notes_on_the_results": {"known_limit": "Where our DFT code holds a lanthanide's 4f shell in the core, it uses pslibrary's PAW files with an added f projector. That projector was set by agreement with VASP, so a repeat in VASP isn't wholly independent. "}, "run_times": ["melt and quench of 2 cells with the learned potential PET-MAD, 64 runs (166 atoms): 2,978 to 6,451 s each on 4 vCPUs (AMD EPYC, Intel Xeon).", "r²SCAN relaxation in our DFT code, 128 runs (166 atoms): 169 to 1,270 s each on 16 vCPUs (AMD EPYC, Intel Xeon).", "HSE06 single point in our DFT code, 3 runs (166 atoms): 434 to 578 s each on 16 vCPUs (AMD EPYC)."]}